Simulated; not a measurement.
{"formula": "Rb7NaZn2O6", "space_group": "P-1", "property": "band gap under pressure", "method": {"name": "r²SCAN, from cells of slightly less and more volume with the shape and atoms relaxed, at 0 K", "program": "dft", "known_error": "In our tests of r²SCAN on nine mostly stiff crystals without moments, the gap's dE/d ln V was on average 1.0 eV from the measured one and its dE/dP 7 meV per GPa, though a soft crystal's error per GPa can be many times that."}, "notes": ["The remaining notes are on the crystal's structure and ground state.", "The gap of an oxide of Zn, Cd, In or tetravalent Sn in r²SCAN is often half the real one."], "structure": {"cell": {"a": 7.088, "b": 9.402, "c": 11.204, "alpha": 105.83, "beta": 91.97, "gamma": 108.87}, "sites": [["Rb", "2i", 0.0137, 0.3774, 0.3149], ["Rb", "2i", 0.0264, 0.0173, 0.3162], ["Rb", "2i", 0.0634, 0.8391, 0.022], ["Rb", "2i", 0.2854, 0.563, 0.0896], ["Rb", "2i", 0.4517, 0.1651, 0.5972], ["Rb", "2i", 0.4653, 0.9839, 0.8141], ["Rb", "2i", 0.473, 0.6346, 0.6313], ["Na", "2i", 0.1966, 0.3869, 0.7834], ["Zn", "2i", 0.0814, 0.7533, 0.438], ["Zn", "2i", 0.4115, 0.2528, 0.0584], ["O", "2i", 0.1537, 0.7461, 0.2748], ["O", "2i", 0.1986, 0.3272, 0.5531], ["O", "2i", 0.2224, 0.1778, 0.162], ["O", "2i", 0.2715, 0.8364, 0.5831], ["O", "2i", 0.3099, 0.6723, 0.8786], ["O", "2i", 0.3189, 0.2479, 0.8946]], "relaxed_in": "r²SCAN", "starting_structure": "a calculated one from the Materials Project"}, "values": {"gap_slope_with_pressure_meV_per_GPa": 121, "gap_slope_with_log_volume_eV": -3.63, "least_direct_gap_slope_with_log_volume_eV": -3.89, "hydrostatic_bulk_modulus_GPa": 29.9}, "ground_state": {"method": "r²SCAN", "program": "dft", "energy_above_hull_meV_per_atom": 1, "band_gap_eV": 2.13, "magnetic_order": "none"}, "notes_on_the_results": {"notes": ["With 2% less and more volume (steps of 0.02 in ln V), and the shape and atoms relaxed, the pressure changes by +0.63 and −0.57 GPa, which is a bulk modulus of 29.9 GPa. Each 1% of volume changes a by 0.17%, b by 0.33% and c by 0.37%, and the angles too.", "The r²SCAN gap changes by +72 meV when squeezed and by −73 meV when stretched, so dE/d ln V is −3.63 eV and dE/dP is 121.5 meV per GPa.", "The least direct gap changes by +78 meV when squeezed and by −77 meV when stretched, so its dE/d ln V is −3.89 eV and its dE/dP is 130.2 meV per GPa."]}, "run_times": {"this_property": ["r²SCAN relaxation in a fixed cell, 9 runs (32 atoms, 72 k-points): from 40 s (2 steps) to 76 s (5 steps) on 16 vCPUs (AMD EPYC), summing to 8.9 min.", "r²SCAN single point with band energies, 3 runs (32 atoms, 18 k-points, bands at 65 k-points): 23 to 31 s each on 16 vCPUs (AMD EPYC), summing to 85 s.", "Together these used 2.8 vCPU-hours."]}}